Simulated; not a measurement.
{"formula": "Mo", "space_group": "Pm-3n", "property": "Bader charges", "method": {"name": "r²SCAN, with Bader's analysis of the density", "program": "our DFT code", "known_error": "In our tests on over 100 crystals, our DFT code's and VASP's mean charges of an element differed by 0.01 e in the median, and by about 0.3 e at most, in perchlorates, where our DFT code's match a calculation with all the electrons."}, "notes": ["Sites are numbered by element in the order of the structure's list, and are given only where an element's atoms differ by 0.05 e or more.", "A Bader charge is not an oxidation state: in a salt it's usually smaller, and in an alloy it also counts how the atoms share the space.", "Our own script averages the atoms' charges, and gives any maximum of the density on a bond between two like atoms of a non-metal or metalloid to those atoms.", "Electrons between the atoms, as in an electride, count as an atom's unless the density has a maximum there."], "caution": "The crystal's structure or ground state is in some doubt; see the notes after the results.", "structure": {"cell": {"a": 5.027}, "sites": [["Mo", "2a", 0, 0, 0], ["Mo", "6c", 0.25, 0, 0.5]], "relaxed_in": "r²SCAN", "starting_structure": "a calculated one from the Alexandria database"}, "values": {"mean_charges_e": {"Mo": 0.0}, "charges_of_unlike_sites_e": {"Mo1": -0.21, "Mo2": 0.07}, "mean_basin_volumes_Å3": {"Mo": 15.9}}, "ground_state": {"method": "r²SCAN", "program": "our DFT code", "energy_above_hull_meV_per_atom": 111, "magnetic_order": "none"}, "notes_on_the_results": {"notes": ["The remaining notes are on the crystal's structure and ground state.", "Another structure of this formula, a measured one (COD 4001313) in space group Im-3m, lies 109 meV per atom below the crystal."]}, "run_times": {"this_property": ["Our DFT code, r²SCAN single point with Bader charges (8 atoms, 686 k-points): 18 s on 4 vCPUs (AMD EPYC)."]}}